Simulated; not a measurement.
{"formula": "Si2NCl5", "space_group": "P2_1/c", "property": "surface energy and band edges", "of": {"face": "(0 1 0)", "termination": "Cl, with Cl at 0.98 Å and Cl at 1.20 Å beneath it as cut"}, "method": {"name": "r²SCAN+rVV10 on a slab, with HSE06 for the band edges that are marked so", "program": "dft", "known_error": "In our tests on ten faces, ionisation energies were on average 0.4 eV off in HSE06 and 0.8 in r²SCAN, and up to 1.1 and 1.7 too low (MgO), and seven faces' affinities 0.3 and 0.4 eV off on average, and up to 0.9 and 1.2; the surface energy is untested."}, "notes": ["Layers, chains or molecules can stay where the learned potential left them, with forces under the limit, so the outer atoms' moves are unsure.", "The cut breaks no bond between nearest neighbours.", "The slab is bare and stoichiometric. A learned potential (PET-OMat) chose its cut and starting positions, from which r²SCAN+rVV10 relaxed it, with its middle held. A reconstruction may have been missed.", "The remaining notes are on the crystal's structure and ground state.", "In a crystal of molecules, the gap in r²SCAN+rVV10 was typically 35 to 45% narrower than by G₀W₀ in our tests."], "values": {"surface_energy_J_per_m2": 0.077, "ionisation_energy_eV": 7.72, "electron_affinity_eV": 1.86, "ionisation_energy_hse06_eV": 8.36, "electron_affinity_hse06_eV": 1.61, "gap_at_face_eV": 5.86, "tensile_surface_stress_averaged_over_directions_N_per_m": 0.0, "outer_atoms_move_out_from_slab_middle_A": {"Cl": 0.0}}, "structure": {"cell": {"a": 6.342, "b": 12.579, "c": 11.019, "beta": 111.6}, "sites": [["Si", "4e", 0.0678, 0.0908, 0.4919], ["Si", "4e", 0.2939, 0.5043, 0.2731], ["N", "4e", 0.1375, 0.5071, 0.1108], ["Cl", "4e", 0.05, 0.7257, 0.9561], ["Cl", "4e", 0.0977, 0.0289, 0.8778], ["Cl", "4e", 0.3133, 0.1307, 0.4242], ["Cl", "4e", 0.4422, 0.6475, 0.3317], ["Cl", "4e", 0.469, 0.611, 0.6939]], "relaxed_in": "r²SCAN+rVV10", "starting_structure": "a measured one from the Crystallography Open Database", "slab": {"atoms": 64, "thickness_A": 25.2, "surface_cell": {"a": 6.34, "b": 10.5, "gamma": 77.4}}}, "ground_state": {"method": "r²SCAN+rVV10", "program": "dft", "energy_above_hull_meV_per_atom": 30, "magnetic_order": "none"}, "notes_on_the_results": {"notes": ["The remaining notes are on the crystal's structure and ground state.", "Its volume ends 7% smaller than in the measured structure from which it began. The calculation leaves out thermal and zero-point expansion."]}, "run_times": {"this_property": ["The learned potential PET-OMat, first guess at the structure, which DFT may not use (32 atoms): 12 s on 4 vCPUs (Intel Xeon).", "The learned potential PET-OMat, screening and relaxations of candidate slabs, 3 runs (at most 128 atoms): from 2.6 min (1 face) to 13 min (15 faces) on 16 vCPUs (AMD EPYC), summing to 19 min.", "r²SCAN+rVV10 relaxation in a fixed cell, 6 runs (cell with vacuum): from 2.5 min (32 atoms, 6 k-points, 6 steps) to 19 min (96 atoms, 6 k-points, 5 steps) on 16 vCPUs, summing to 67 min.", "r²SCAN+rVV10 single point, 11 runs: from 25 s (32 atoms, 16 k-points) to 4.0 min (96 atoms, 8 k-points, cell with vacuum) on 16 vCPUs, summing to 19 min.", "r²SCAN+rVV10 single point (32 atoms, 4 k-points, cell with vacuum): 88 s on 4 vCPUs (Intel Xeon).", "r²SCAN+rVV10 single point with band energies, 4 runs: from 20 s (32 atoms, 12 k-points, bands at 1 k-point) to 11 min (96 atoms, 8 k-points, bands at 14 k-points, cell with vacuum) on 16 vCPUs (Intel Xeon), summing to 24 min.", "r²SCAN+rVV10 single point with band energies (32 atoms, 6 k-points, bands at 1 k-point): 35 s on 4 vCPUs (Intel Xeon).", "HSE06 single point with band energies (32 atoms, 6 k-points, bands at 2 k-points): 82 s on 32 vCPUs (Intel Xeon).", "HSE06 single point, 3 runs (cell with vacuum): from 4.4 min (32 atoms, 4 k-points) to 25 min (64 atoms, 2 k-points) on 16 vCPUs (AMD EPYC), summing to 40 min.", "Together these used 46 vCPU-hours.", "These runs were for 3 cuts of its faces together."]}}